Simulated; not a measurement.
{"formula": "Rb2PaF6", "space_group": "P4_2/mnm", "property": "Bader charges", "method": {"name": "r²SCAN, with Bader's analysis of the density", "program": "our DFT code", "known_error": "In our tests on over 100 crystals, our DFT code's and VASP's mean charges of an element differed by 0.01 e in the median, and by about 0.3 e at most, in perchlorates, where our DFT code's match a calculation with all the electrons."}, "notes": ["A Bader charge is not an oxidation state: in a salt it's usually smaller, and in an alloy it also counts how the atoms share the space.", "Our own script averages the atoms' charges, and gives any maximum of the density on a bond between two like atoms of a non-metal or metalloid to those atoms.", "The values leave out spin–orbit coupling.", "The remaining notes are on the crystal's structure and ground state.", "Few compounds of Pa have been made, so a missing competing phase is likelier than usual.", "A partly filled 5f shell has several states in r²SCAN, and a calculation can end in one that is up to 0.1 eV per atom above the lowest, with another gap and another ranking of the magnetic orders.", "r²SCAN puts the filled 5f levels of protactinium too high and the empty ones too low, so the real gap may be much wider than r²SCAN's, as it was by 1.5 to 2 eV in our tests of three dioxides.", "With spin–orbit coupling a gap in r²SCAN is usually too narrow, so it needn't be nearer the real one than the gap without.", "r²SCAN can choose the wrong magnetic order, or give one to a crystal that really has none."], "caution": "The crystal's structure or ground state is in some doubt; see the notes after the results.", "structure": {"cell": {"a": 5.927, "c": 12.242}, "sites": [["Rb", "4e", 0, 0, 0.336], ["Pa", "2a", 0, 0, 0], ["F", "4f", 0.263, 0.263, 0], ["F", "8j", 0.325, 0.325, 0.3658]], "relaxed_in": "r²SCAN", "starting_structure": "a calculated one from the Open Quantum Materials Database"}, "values": {"mean_charges_e": {"Rb": 0.92, "Pa": 2.88, "F": -0.79}, "mean_basin_volumes_Å3": {"Rb": 27.1, "Pa": 18.6, "F": 19.2}}, "ground_state": {"method": "r²SCAN", "program": "our DFT code", "energy_above_hull_meV_per_atom": 51, "magnetic_order": "ferromagnetic", "kind_of_order_is_decided_in_this_method": false}, "notes_on_the_results": {"notes": ["The basins leave out 13% of the cell, where the density is under 0.001 electrons per bohr³.", "The remaining notes are on the crystal's structure and ground state.", "The crystal lies 51 meV per atom above another structure of this formula, one built by analogy with a form of Rb₂ThF₆, in space group P-62m.", "The ground state's moments on protactinium are the spins alone, without the orbital moments that spin–orbit coupling brings. The real moments on protactinium, and their order, may be quite different, or they may vanish.", "The magnetic order is undecided, since the lowest states are too close to rank with confidence."]}, "run_times": {"this_property": ["Our DFT code, r²SCAN single point with Bader charges (18 atoms, 128 k-points, spin-polarised): 20 s on 16 vCPUs (Intel Xeon)."]}}